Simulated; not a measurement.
{"material": "TaPt₂ on diamond(001)", "family": "contacts to diamond", "design": {"semiconductor": "diamond", "face": "(001)", "contact": "TaPt2", "termination": null}, "name": "TaPt₂ on diamond(001)", "semiconductor": "diamond", "semiconductor_face": "(001)", "contact": "TaPt2", "contact_structure": "relaxed from COD 1523693", "contact_space_group": "Cmcm", "spin": "none, so any magnetic order is left out", "terminating_element": null, "segregated_element": null, "method": "Periodic cells of alternating semiconductor and contact, each with two interfaces and its own orientation of the contact, which takes the strain. The learned potential PET-MAD chose each cell's endings and arrangement. Our DFT code then relaxed all but the semiconductor's middle in r²SCAN (PAW, 480 eV). A barrier joins r²SCAN's Fermi level to the bulk's HSE06 band edges through the electrostatic potential in that middle, with spin–orbit coupling in the valence edge. It and the interface energy are means of the cell's two interfaces. The interface energy is against the bulk semiconductor and the strained contact, whose strain energy is the learned potential's, at the chemical potentials given, which are in the middle of any range that is left free, and against the pure element for any added atoms. That with no reservoir has each cell at the potentials that favour it least, of those that the two crystals allow. A relaxation has settled once its forces are under 0.12 eV/Å and the next step promises under 0.03 eV, or once they are under 0.35 eV/Å and two steps have gained under 0.03 eV.", "check_against_measurements": {"summary": "This method failed its comparison with measurements on such contacts. Against published hole barriers of 38 contacts on bare or terminated diamond, it was 0.62 eV off (root mean square), and 0.31 eV too high on average. The difference between two contacts or terminations was 0.66 eV off, which ties with the 0.67 eV of predicting none. Compounds and interface energies are unchecked. That comparison came before terminated faces were made to keep their order, and a rerun of most of those cases was no better. The calculated gap is 5.30 eV, against a measured 5.47 (as quoted by Baumann and Nemanich, Journal of Applied Physics 83, 2072, 1998). So these values are this method's, and aren't known to be a real contact's.", "properties": {}}, "notes": ["every interface is clean and at 0 K; the search lets the outer 3 to 4 Å of each crystal mix, which for a reactive metal can take up most or all of the contact, as that may be only 11 Å thick", "the search is short and can miss the lowest arrangement, and the barriers have no image lowering or band bending", "the k-mesh is shifted to leave out the zone's centre, so states at a band's very edge aren't sampled; a negative barrier means that the Fermi level lies in the band, and its size is rough", "VASP supplied the band edges' small steps from the k-mesh to the true extrema, and the spin–orbit shift"], "electron_barrier_eV": 4.18, "hole_barrier_eV": 1.12, "hse06_band_gap_eV": 5.3, "interface_energy_J_per_m2": 4.3, "interface_energy_with_no_reservoir_J_per_m2": 4.59, "values_are": "means over the cells", "cells_without_a_result": 0, "barrier_standard_error_eV": 0.1, "barrier_standard_error_is": "from the 0.14 eV by which such a contact's cells usually scatter", "chemical_potentials_against_the_elements_eV": {"C": 0.0, "Ta": -1.23, "Pt": -0.61}, "cells": [{"contact_face": "(110)", "contact_strains_percent": [5.6, 3.7], "area_angstrom2": 25.4, "formula": "C82Pt12Ta6", "electron_barrier_eV": 4.12, "hole_barrier_eV": 1.18, "interface_energy_J_per_m2": 4.26, "k_mesh": [6, 6, 1], "largest_force_eV_per_angstrom": 0.244, "relaxation_settled": true, "thickest_mixed_layer_angstrom": 0.0, "contact_atoms": 18, "contact_atoms_over_3.6_angstrom_from_the_semiconductors": 10, "structure_from_the_learned_potential": {"lattice_angstrom": [[5.035, 0.0, 0.0], [0.0, 5.035, 0.0], [2.111, -1.837, 30.82]], "species": ["Pt", "Ta", "Pt", "Pt", "Ta", "Pt", "C", "C", "C", "C", "C", "C", "C", "C", "C", "C", "C", "C", "C", "C", "C", "C", "C", "C", "C", "C", "C", "C", "C", "C", "C", "C", "C", "C", "C", "C", "C", "C", "C", "C", "C", "C", "C", "C", "C", "C", "C", "C", "C", "C", "C", "C", "C", "C", "C", "C", "C", "C", "C", "C", "C", "C", "C", "C", "C", "C", "C", "C", "C", "C", "C", "C", "C", "C", "C", "C", "C", "C", "C", "C", "C", "C", "C", "C", "C", "C", "C", "C", "Pt", "Ta", "Pt", "Pt", "Ta", "Pt", "Pt", "Ta", "Pt", "Pt", "Ta", "Pt"], "cartesian_positions_angstrom": [[1.789, 2.426, -13.188], [4.282, 3.529, -12.928], [1.203, 5.004, -11.993], [3.636, 1.384, -10.922], [1.18, 2.454, -10.553], [3.294, 3.946, -10.609], [4.246, 1.274, -8.858], [0.815, 1.257, -8.815], [0.807, 3.762, -8.819], [4.251, 3.774, -8.801], [1.179, 5.033, -8.053], [3.88, 0.008, -8.028], [3.868, 2.516, -8.02], [1.172, 2.511, -7.988], [2.524, 0.008, -7.222], [2.523, 2.522, -7.202], [5.047, 0.006, -7.029], [5.024, 2.513, -7.015], [2.524, 1.262, -6.282], [2.519, 3.785, -6.284], [5.033, 3.779, -6.177], [5.043, 1.258, -6.173], [1.272, 3.784, -5.336], [3.761, 3.781, -5.336], [1.279, 1.258, -5.338], [3.769, 1.26, -5.338], [1.272, 0.005, -4.448], [1.274, 2.519, -4.452], [3.763, 2.52, -4.45], [3.762, 5.04, -4.448], [2.518, 2.518, -3.561], [2.518, 0.0, -3.561], [0.0, 2.518, -3.561], [0.0, 0.0, -3.561], [2.518, 3.777, -2.67], [2.518, 1.259, -2.67], [0.0, 3.777, -2.67], [0.0, 1.259, -2.67], [3.777, 1.259, -1.78], [3.777, 3.777, -1.78], [1.259, 1.259, -1.78], [1.259, 3.777, -1.78], [3.777, 2.518, -0.89], [3.777, 5.036, -0.89], [1.259, 2.518, -0.89], [1.259, 5.036, -0.89], [0.0, 0.0, 0.0], [0.0, 2.518, 0.0], [2.518, 0.0, 0.0], [2.518, 2.518, 0.0], [0.0, 1.259, 0.89], [0.0, 3.777, 0.89], [2.518, 1.259, 0.89], [2.518, 3.777, 0.89], [1.259, 3.777, 1.78], [1.259, 1.259, 1.78], [3.777, 3.777, 1.78], [3.777, 1.259, 1.78], [1.259, 0.0, 2.67], [1.259, 2.518, 2.67], [3.777, 0.0, 2.67], [3.777, 2.518, 2.67], [2.518, 2.518, 3.561], [2.518, 0.0, 3.561], [5.036, 2.518, 3.561], [5.036, 0.0, 3.561], [5.037, 3.775, 4.447], [5.041, 1.261, 4.447], [2.523, 1.26, 4.446], [2.524, 3.775, 4.447], [1.262, 3.769, 5.322], [1.265, 1.259, 5.329], [3.781, 1.255, 5.341], [3.781, 3.782, 5.348], [1.266, 5.022, 6.196], [1.27, 2.521, 6.217], [3.79, 2.506, 6.232], [3.788, 0.014, 6.25], [0.045, 0.016, 7.12], [2.531, 2.507, 7.122], [0.01, 2.515, 7.124], [2.491, 0.011, 7.116], [0.167, 1.263, 7.995], [2.377, 1.256, 7.996], [2.519, 3.781, 8.015], [0.024, 3.787, 8.022], [3.787, 3.876, 8.842], [1.277, 3.686, 8.892], [3.787, 0.742, 9.584], [1.266, 1.825, 9.89], [3.802, 3.163, 10.782], [1.279, 4.425, 10.985], [3.761, 0.697, 12.247], [1.231, 1.812, 12.54], [3.724, 3.143, 13.543], [1.266, 4.365, 14.029], [3.767, 0.527, 14.874], [1.264, 1.914, 15.291], [3.88, 3.118, 16.217], [1.355, 4.27, 16.767]]}, "structure_relaxed_in_r2scan": {"lattice_angstrom": [[5.035, 0.0, 0.0], [0.0, 5.035, 0.0], [2.235, -1.788, 30.772]], "species": ["Pt", "Ta", "Pt", "Pt", "Ta", "Pt", "C", "C", "C", "C", "C", "C", "C", "C", "C", "C", "C", "C", "C", "C", "C", "C", "C", "C", "C", "C", "C", "C", "C", "C", "C", "C", "C", "C", "C", "C", "C", "C", "C", "C", "C", "C", "C", "C", "C", "C", "C", "C", "C", "C", "C", "C", "C", "C", "C", "C", "C", "C", "C", "C", "C", "C", "C", "C", "C", "C", "C", "C", "C", "C", "C", "C", "C", "C", "C", "C", "C", "C", "C", "C", "C", "C", "C", "C", "C", "C", "C", "C", "Pt", "Ta", "Pt", "Pt", "Ta", "Pt", "Pt", "Ta", "Pt", "Pt", "Ta", "Pt"], "cartesian_positions_angstrom": [[1.642, 2.458, -13.139], [4.047, 3.674, -12.814], [1.122, 5.014, -12.024], [3.567, 1.404, -11.029], [0.902, 2.408, -10.547], [3.047, 3.953, -10.516], [4.209, 1.284, -8.883], [0.844, 1.248, -8.814], [0.82, 3.763, -8.833], [4.2, 3.774, -8.818], [1.179, 5.03, -8.044], [3.878, 0.014, -8.04], [3.854, 2.517, -8.025], [1.169, 2.512, -7.984], [2.523, 0.009, -7.226], [2.517, 2.519, -7.208], [5.038, 0.007, -7.033], [5.02, 2.515, -7.017], [2.515, 1.263, -6.284], [2.527, 3.782, -6.292], [5.038, 3.782, -6.178], [5.03, 1.259, -6.173], [1.28, 3.781, -5.343], [3.766, 3.779, -5.341], [1.267, 1.261, -5.339], [3.757, 1.255, -5.337], [1.273, 0.002, -4.452], [1.274, 2.522, -4.451], [3.763, 2.518, -4.452], [3.763, 5.034, -4.45], [2.518, 2.518, -3.561], [2.518, 0.0, -3.561], [0.0, 2.518, -3.561], [0.0, 0.0, -3.561], [2.518, 3.777, -2.67], [2.518, 1.259, -2.67], [0.0, 3.777, -2.67], [0.0, 1.259, -2.67], [3.777, 1.259, -1.78], [3.777, 3.777, -1.78], [1.259, 1.259, -1.78], [1.259, 3.777, -1.78], [3.777, 2.518, -0.89], [3.777, 5.036, -0.89], [1.259, 2.518, -0.89], [1.259, 5.036, -0.89], [0.0, 0.0, 0.0], [0.0, 2.518, 0.0], [2.518, 0.0, 0.0], [2.518, 2.518, 0.0], [0.0, 1.259, 0.89], [0.0, 3.777, 0.89], [2.518, 1.259, 0.89], [2.518, 3.777, 0.89], [1.259, 3.777, 1.78], [1.259, 1.259, 1.78], [3.777, 3.777, 1.78], [3.777, 1.259, 1.78], [1.259, 0.0, 2.67], [1.259, 2.518, 2.67], [3.777, 0.0, 2.67], [3.777, 2.518, 2.67], [2.518, 2.518, 3.561], [2.518, 0.0, 3.561], [5.036, 2.518, 3.561], [5.036, 0.0, 3.561], [5.03, 3.775, 4.451], [5.031, 1.258, 4.452], [2.519, 1.259, 4.45], [2.523, 3.775, 4.453], [1.257, 3.776, 5.325], [1.258, 1.259, 5.334], [3.774, 1.258, 5.352], [3.777, 3.773, 5.363], [1.268, 5.023, 6.199], [1.257, 2.527, 6.214], [3.778, 2.501, 6.254], [3.786, 0.013, 6.254], [0.048, 0.007, 7.126], [2.503, 2.511, 7.132], [0.014, 2.511, 7.138], [2.488, 0.012, 7.125], [0.178, 1.258, 7.985], [2.332, 1.26, 7.982], [2.509, 3.786, 8.028], [0.014, 3.788, 8.032], [3.782, 3.909, 8.846], [1.266, 3.662, 8.89], [3.764, 0.804, 9.596], [1.253, 1.858, 9.946], [3.835, 3.242, 10.774], [1.334, 4.481, 10.975], [3.798, 0.793, 12.232], [1.293, 1.87, 12.626], [3.789, 3.307, 13.484], [1.281, 4.48, 14.064], [3.728, 0.69, 14.863], [1.21, 2.003, 15.379], [3.811, 3.229, 16.166], [1.303, 4.436, 16.794]]}}, {"contact_face": "(100)", "contact_strains_percent": [5.6, 4.7], "area_angstrom2": 25.4, "formula": "C82Pt15Ta6", "electron_barrier_eV": 4.23, "hole_barrier_eV": 1.06, "interface_energy_J_per_m2": 4.33, "k_mesh": [6, 6, 1], "largest_force_eV_per_angstrom": 0.324, "relaxation_settled": true, "thickest_mixed_layer_angstrom": 0.7, "contact_atoms": 21, "contact_atoms_over_3.6_angstrom_from_the_semiconductors": 13, "structure_from_the_learned_potential": {"lattice_angstrom": [[5.035, 0.0, 0.0], [0.0, 5.035, 0.0], [0.277, -2.215, 32.617]], "species": ["Ta", "Ta", "Pt", "Pt", "C", "Pt", "C", "C", "C", "C", "C", "C", "C", "C", "C", "C", "C", "C", "C", "C", "C", "C", "C", "C", "C", "C", "C", "C", "C", "C", "C", "C", "C", "C", "C", "C", "C", "C", "C", "C", "C", "C", "C", "C", "C", "C", "C", "C", "C", "C", "C", "C", "C", "C", "C", "C", "C", "C", "C", "C", "C", "C", "C", "C", "C", "C", "C", "C", "C", "C", "C", "C", "C", "C", "C", "C", "C", "C", "C", "C", "C", "C", "C", "C", "C", "C", "C", "Pt", "Pt", "Pt", "Pt", "Ta", "Ta", "Pt", "Pt", "Pt", "Pt", "Ta", "Ta", "Pt", "Pt", "Pt", "Pt"], "cartesian_positions_angstrom": [[3.765, 2.317, -11.436], [1.166, 4.669, -11.376], [3.619, 4.689, -9.96], [1.237, 2.095, -9.845], [1.342, 0.006, -9.382], [3.769, 2.175, -8.681], [3.769, 0.148, -7.996], [1.272, 4.599, -7.978], [1.253, 2.937, -7.908], [5.027, 4.996, -7.157], [2.53, 4.996, -7.13], [2.456, 2.554, -7.107], [0.047, 2.559, -7.106], [0.038, 1.263, -6.267], [2.472, 1.264, -6.258], [2.566, 3.775, -6.193], [4.984, 3.784, -6.205], [3.774, 1.263, -5.378], [1.252, 3.782, -5.331], [1.254, 1.252, -5.334], [3.78, 3.779, -5.302], [3.778, 0.016, -4.45], [1.259, 2.517, -4.448], [1.258, -0.0, -4.446], [3.777, 2.509, -4.448], [2.518, 2.518, -3.561], [2.518, 0.0, -3.561], [0.0, 2.518, -3.561], [0.0, 0.0, -3.561], [2.518, 3.777, -2.67], [2.518, 1.259, -2.67], [0.0, 3.777, -2.67], [0.0, 1.259, -2.67], [3.777, 1.259, -1.78], [3.777, 3.777, -1.78], [1.259, 1.259, -1.78], [1.259, 3.777, -1.78], [3.777, 2.518, -0.89], [3.777, 5.036, -0.89], [1.259, 2.518, -0.89], [1.259, 5.036, -0.89], [0.0, 0.0, 0.0], [0.0, 2.518, 0.0], [2.518, 0.0, 0.0], [2.518, 2.518, 0.0], [0.0, 1.259, 0.89], [0.0, 3.777, 0.89], [2.518, 1.259, 0.89], [2.518, 3.777, 0.89], [1.259, 3.777, 1.78], [1.259, 1.259, 1.78], [3.777, 3.777, 1.78], [3.777, 1.259, 1.78], [1.259, 0.0, 2.67], [1.259, 2.518, 2.67], [3.777, 0.0, 2.67], [3.777, 2.518, 2.67], [2.518, 2.518, 3.561], [2.518, 0.0, 3.561], [5.036, 2.518, 3.561], [5.036, 0.0, 3.561], [5.035, 3.774, 4.448], [2.514, 1.259, 4.449], [5.032, 1.261, 4.449], [2.514, 3.777, 4.448], [1.256, 1.256, 5.338], [3.775, 3.771, 5.339], [1.257, 3.779, 5.34], [3.773, 1.26, 5.338], [3.773, 5.033, 6.224], [1.256, 5.034, 6.229], [1.26, 2.518, 6.224], [3.772, 2.516, 6.233], [2.522, 5.038, 7.108], [5.04, 2.514, 7.105], [5.026, 5.028, 7.12], [2.509, 2.516, 7.126], [2.514, 3.806, 8.013], [2.515, 1.231, 8.017], [5.033, 1.283, 8.011], [5.032, 3.743, 8.01], [3.777, 1.311, 8.885], [3.776, 3.726, 8.886], [1.256, 1.205, 8.888], [1.254, 3.826, 8.886], [3.591, 2.518, 9.716], [1.078, 5.034, 9.72], [4.149, 5.037, 10.44], [1.629, 2.517, 10.44], [4.158, 2.517, 11.689], [1.643, 5.032, 11.692], [3.985, 0.02, 13.196], [1.462, 2.525, 13.193], [1.504, -0.0, 14.396], [4.009, 2.547, 14.392], [1.488, 2.517, 15.845], [4.021, 0.035, 15.857], [3.995, 2.553, 17.182], [1.498, -0.012, 17.197], [1.448, 2.449, 18.495], [4.037, 0.085, 18.516], [1.53, -0.077, 20.008], [3.971, 2.625, 19.958]]}, "structure_relaxed_in_r2scan": {"lattice_angstrom": [[5.035, 0.0, 0.0], [0.0, 5.035, 0.0], [0.167, -2.258, 32.702]], "species": ["Ta", "Ta", "Pt", "Pt", "C", "Pt", "C", "C", "C", "C", "C", "C", "C", "C", "C", "C", "C", "C", "C", "C", "C", "C", "C", "C", "C", "C", "C", "C", "C", "C", "C", "C", "C", "C", "C", "C", "C", "C", "C", "C", "C", "C", "C", "C", "C", "C", "C", "C", "C", "C", "C", "C", "C", "C", "C", "C", "C", "C", "C", "C", "C", "C", "C", "C", "C", "C", "C", "C", "C", "C", "C", "C", "C", "C", "C", "C", "C", "C", "C", "C", "C", "C", "C", "C", "C", "C", "C", "Pt", "Pt", "Pt", "Pt", "Ta", "Ta", "Pt", "Pt", "Pt", "Pt", "Ta", "Ta", "Pt", "Pt", "Pt", "Pt"], "cartesian_positions_angstrom": [[3.764, 2.356, -11.439], [1.232, 4.713, -11.396], [3.755, 4.716, -9.973], [1.255, 2.143, -9.879], [1.266, 0.044, -9.396], [3.772, 2.195, -8.697], [3.773, 0.14, -7.993], [1.264, 4.61, -7.977], [1.255, 2.932, -7.927], [5.032, 4.996, -7.153], [2.521, 5.001, -7.142], [2.46, 2.554, -7.104], [0.049, 2.55, -7.11], [0.032, 1.258, -6.267], [2.479, 1.262, -6.261], [2.563, 3.775, -6.205], [4.994, 3.772, -6.209], [3.775, 1.257, -5.371], [1.26, 3.781, -5.33], [1.254, 1.254, -5.342], [3.78, 3.774, -5.312], [3.779, 0.002, -4.452], [1.26, 2.515, -4.45], [1.257, 0.002, -4.447], [3.776, 2.511, -4.45], [2.518, 2.518, -3.561], [2.518, 0.0, -3.561], [0.0, 2.518, -3.561], [0.0, 0.0, -3.561], [2.518, 3.777, -2.67], [2.518, 1.259, -2.67], [0.0, 3.777, -2.67], [0.0, 1.259, -2.67], [3.777, 1.259, -1.78], [3.777, 3.777, -1.78], [1.259, 1.259, -1.78], [1.259, 3.777, -1.78], [3.777, 2.518, -0.89], [3.777, 5.036, -0.89], [1.259, 2.518, -0.89], [1.259, 5.036, -0.89], [0.0, 0.0, 0.0], [0.0, 2.518, 0.0], [2.518, 0.0, 0.0], [2.518, 2.518, 0.0], [0.0, 1.259, 0.89], [0.0, 3.777, 0.89], [2.518, 1.259, 0.89], [2.518, 3.777, 0.89], [1.259, 3.777, 1.78], [1.259, 1.259, 1.78], [3.777, 3.777, 1.78], [3.777, 1.259, 1.78], [1.259, 0.0, 2.67], [1.259, 2.518, 2.67], [3.777, 0.0, 2.67], [3.777, 2.518, 2.67], [2.518, 2.518, 3.561], [2.518, 0.0, 3.561], [5.036, 2.518, 3.561], [5.036, 0.0, 3.561], [5.031, 3.774, 4.45], [2.514, 1.256, 4.449], [5.032, 1.262, 4.451], [2.512, 3.78, 4.449], [1.256, 1.254, 5.341], [3.771, 3.776, 5.339], [1.254, 3.778, 5.342], [3.772, 1.258, 5.341], [3.772, 5.034, 6.227], [1.252, 5.034, 6.242], [1.254, 2.516, 6.225], [3.768, 2.518, 6.234], [2.521, 5.036, 7.111], [5.035, 2.519, 7.105], [5.019, 5.032, 7.133], [2.504, 2.516, 7.127], [2.51, 3.803, 8.023], [2.508, 1.231, 8.023], [5.029, 1.289, 8.021], [5.029, 3.744, 8.025], [3.767, 1.306, 8.89], [3.766, 3.722, 8.892], [1.248, 1.206, 8.893], [1.25, 3.822, 8.892], [3.562, 2.513, 9.726], [1.044, 5.032, 9.728], [4.116, 5.032, 10.475], [1.599, 2.515, 10.475], [4.127, 2.511, 11.706], [1.609, 5.034, 11.708], [3.877, 0.007, 13.209], [1.358, 2.516, 13.21], [1.398, -0.01, 14.447], [3.914, 2.534, 14.441], [1.404, 2.505, 15.87], [3.924, 0.016, 15.881], [3.919, 2.542, 17.244], [1.405, -0.007, 17.256], [1.402, 2.46, 18.55], [3.934, 0.051, 18.574], [1.413, -0.06, 20.067], [3.914, 2.594, 20.014]]}}], "notes_on_the_results": {"notes": ["the search could add or remove atoms at the chemical potentials given, as if from a reservoir, and the interface energy includes what that gained; had the two crystals been their only source, with pure elements left over, the same cells would give 4.59 J/m², or less if those elements reacted in turn"]}, "run_times": ["structure search with the learned potential PET-MAD, 2 runs (100 to 103 atoms): 504 to 854 s each on 16 vCPUs (AMD EPYC).", "r²SCAN relaxation in our DFT code, 2 runs (100 to 103 atoms): 208 to 296 s each on 16 vCPUs (AMD EPYC, Intel Xeon).", "r²SCAN single point in our DFT code (100 atoms): 149 s on 16 vCPUs (Intel Xeon).", "r²SCAN single point in our DFT code (103 atoms): 72 s on 16 vCPUs (AMD EPYC)."]}